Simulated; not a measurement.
{"formula": "CaEu2Cu2O6", "space_group": "C2/c", "property": "band gap", "method": {"name": "HSE06, without phonons or spin–orbit coupling", "program": "dft", "known_error": "In our tests on 44 magnetic insulators of 3d metals, HSE06 missed the measured gap, mostly an edge of absorption, by 0.7 eV on average, and was usually too wide."}, "notes": ["The least direct gap is taken within one spin.", "HSE06's band edges were sought on its k-mesh, at points where the ground state's bands lie at or near their edges, and where its own levels pointed to a narrower gap. So a place that symmetry doesn't fix is usually taken from those bands, and is only rough.", "HSE06 can hold up moments and open a false gap in a compound of more than divalent copper that is really a metal.", "HSE06 with spin–orbit coupling isn't set up here for magnets.", "Spin–orbit coupling, which is left out, splits a partly filled f shell, and may change this gap markedly.", "Coordinates of k are in the reciprocal axes of the conventional cell.", "The remaining notes are on the crystal's structure and ground state.", "r²SCAN can make the volume of a compound of divalent Eu 5% too small. It also binds trivalent Eu too weakly, by about 0.6 eV for each Eu atom beyond its usual error, in our test against measurement. r²SCAN binds monovalent Cu in oxides too weakly against divalent Cu and the metal, by about 0.1 eV for each Cu atom in our test against measurement. So it makes Cu₂O unstable against CuO and Cu, though the real one is stable.", "r²SCAN can give a metal moments that are too large, or that the real one lacks, and can choose the wrong order."], "caution": "The crystal's structure or ground state is in some doubt; see the notes after the results.", "structure": {"cell": {"a": 15.28, "b": 6.148, "c": 6.131, "beta": 106.25}, "sites": [["Ca", "4e", 0, 0.045, 0.25], ["Eu", "8f", 0.1957, 0.1878, 0.7196], ["Cu", "8f", 0.0825, 0.4078, 0.9987], ["O", "8f", 0.0408, 0.3057, 0.5341], ["O", "8f", 0.1229, 0.1141, 0.0305], ["O", "8f", 0.2026, 0.489, 0.4823]], "relaxed_in": "r²SCAN", "starting_structure": "a measured one from the Crystallography Open Database"}, "values": {"band_gap_eV": 1.78, "gap_type": "indirect, but nearly direct", "valence_top_at": "zone-boundary point k = (0.5, 0.5, 0)", "conduction_bottom_at": "near k = (0.5, 0.2, −0.08)", "least_direct_gap_eV": 1.81, "least_direct_gap_at": "zone-boundary point k = (0.5, 0.5, 0)", "band_gap_with_spin_orbit_eV": null}, "ground_state": {"method": "r²SCAN", "program": "dft", "energy_above_hull_meV_per_atom": 42, "band_gap_eV": 0.0, "magnetic_order": "ferromagnetic", "kind_of_order_is_decided_in_this_method": false}, "notes_on_the_results": {"notes": ["Both edges belong to the majority spin.", "The structure was relaxed as a metal's, since r²SCAN leaves it no gap.", "The remaining notes are on the crystal's structure and ground state.", "Its Eu has a moment of about 6 μB, which marks it as trivalent, or nearly so. The real trivalent ion has no moment in its ground state, since its orbital moment, which is left out here, cancels its spin. r²SCAN also puts its one empty majority-spin 4f level at or just above the Fermi level, which closes any real gap or makes it far too narrow.", "The magnetic order is undecided, since the lowest states are too close to rank with confidence.", "r²SCAN puts europium's filled 4f states too high, which often closes a gap, and then makes its magnetic order unreliable. In that functional the crystal's electrons nearly fill whole bands, so the real one may well be a semiconductor."]}, "run_times": {"this_property": ["HSE06 single point with band energies (22 atoms, 60 k-points, bands at 9 k-points, spin-polarised): 2.8 min on 16 vCPUs (AMD EPYC)."]}}